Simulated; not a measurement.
{"formula": "HoCd", "space_group": "Pm-3m", "property": "Bader charges", "method": {"name": "r²SCAN, with Bader's analysis of the density", "program": "our DFT code", "known_error": "In our tests on ten compounds of lanthanides with 4f in the core, our DFT code's charge on the lanthanide was 0.03 to 0.08 e higher than VASP's, and no other element's differed by more."}, "notes": ["A Bader charge is not an oxidation state: in a salt it's usually smaller, and in an alloy it also counts how the atoms share the space.", "Our own script averages the atoms' charges, and gives any maximum of the density on a bond between two like atoms of a non-metal or metalloid to those atoms.", "Electrons between the atoms, as in an electride, count as an atom's unless the density has a maximum there.", "The remaining notes are on the crystal's structure and ground state.", "Ho is calculated as trivalent, with its 4f electrons held in the core, so their moment and levels are left out. Its PAW file is pslibrary's, regenerated with an added f projector that was set by agreement with VASP."], "values": {"mean_charges_e": {"Ho": 1.39, "Cd": -1.39}, "mean_basin_volumes_Å3": {"Ho": 19.3, "Cd": 31.4}}, "structure": {"cell": {"a": 3.702}, "sites": [["Ho", "1a", 0, 0, 0], ["Cd", "1b", 0.5, 0.5, 0.5]], "relaxed_in": "r²SCAN", "starting_structure": "a calculated one from the Materials Project"}, "ground_state": {"method": "r²SCAN", "program": "our DFT code", "energy_above_hull_meV_per_atom": 0, "magnetic_order_without_4f_moments": "none"}, "run_times": {"this_property": ["Our DFT code, r²SCAN single point with Bader charges (2 atoms, 4,394 k-points): 5 s on 4 vCPUs (AMD EPYC)."]}}